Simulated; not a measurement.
{"formula": "Y4FeGa12", "space_group": "Im-3m", "property": "shifts of the vibrations at Γ with pressure", "method": {"name": "harmonic modes at Γ, from force constants by displacements in r²SCAN, in cells with 2% less and more volume, with the shape and atoms relaxed, in the same magnetic order", "program": "The DFT code, with our own scripts for the modes and their slopes", "known_error": "In our only test on a metal, Sb, the slope was nearly twice the measured one, while in 14 insulators without moments, half of 62 measured slopes, all under 10 cm⁻¹ per GPa, were met within 0.4."}, "notes": ["A Grüneisen parameter is −d ln ν/d ln V, and a slope is that times the frequency over the bulk modulus, both at zero pressure and 0 K.", "In our tests, two codes' Grüneisen parameters differed by up to 0.15 for lines above 170 cm⁻¹, and mostly by up to 0.4 for those from 90 to 150, and none under 90 was compared. For a line near 90 cm⁻¹ that pressure softens fast, they were −5.9 and −4.4.", "In our tests on 20 non-magnetic metals in r²SCAN, 1.5 times the k-points along each axis changed the highest line's Grüneisen parameter by 3% or less in 18, and by 10 and 14% in the other two.", "The k-points can move a metal's low modes far: in our tests a denser mesh raised one by half in one metal, and made a large imaginary one real in another.", "The remaining notes are on the crystal's structure and ground state.", "r²SCAN puts the magnetic metals Cr, Fe and Co too low in energy beside many of their compounds, so one that has been made can seem unstable, most of all where that element is among its competing phases.", "r²SCAN can give a metal moments that are too large, or that the real one lacks, and can choose the wrong order."], "caution": "Some of these results are doubtful; see the notes after them.", "structure": {"cell": {"a": 8.553}, "sites": [["Y", "8c", 0.25, 0.25, 0.25], ["Fe", "2a", 0, 0, 0], ["Ga", "12d", 0.25, 0, 0.5], ["Ga", "12e", 0.2898, 0, 0]], "relaxed_in": "r²SCAN", "starting_structure": "a measured one from the Crystallography Open Database"}, "values": {"highest_mode_slope_cm-1_per_GPa": 5.2, "highest_mode_gruneisen_parameter": 1.83, "least_gruneisen_parameter_of_modes_from_50_cm-1": 1.2, "modes": [{"frequency_cm-1": 81, "symmetry": "T1u", "allowed_in": "infrared", "gruneisen_parameter": 1.2, "slope_cm-1_per_GPa": 1.2, "kinetic_energy_and_motion": "Ga 61%, Y 30%"}, {"frequency_cm-1": 92, "symmetry": "A2g", "allowed_in": "neither Raman nor infrared", "gruneisen_parameter": 2.2, "slope_cm-1_per_GPa": 2.5, "kinetic_energy_and_motion": "Ga 100%"}, {"frequency_cm-1": 99, "symmetry": "Eg", "allowed_in": "Raman", "gruneisen_parameter": 2.1, "slope_cm-1_per_GPa": 2.5, "kinetic_energy_and_motion": "Ga 100%"}, {"frequency_cm-1": 105, "symmetry": "T2u", "allowed_in": "neither Raman nor infrared", "gruneisen_parameter": 1.6, "slope_cm-1_per_GPa": 2.1, "kinetic_energy_and_motion": "Ga 57%, Y 43%"}, {"frequency_cm-1": 117, "symmetry": "T1u", "allowed_in": "infrared", "gruneisen_parameter": 2.2, "slope_cm-1_per_GPa": 3.2, "kinetic_energy_and_motion": "Ga 78%, Y 22%"}, {"frequency_cm-1": 126, "symmetry": "T1g", "allowed_in": "neither Raman nor infrared", "gruneisen_parameter": 1.5, "slope_cm-1_per_GPa": 2.3, "kinetic_energy_and_motion": "Ga 100%"}, {"frequency_cm-1": 128, "symmetry": "T2g", "allowed_in": "Raman", "gruneisen_parameter": 1.5, "slope_cm-1_per_GPa": 2.4, "kinetic_energy_and_motion": "Ga 100%"}, {"frequency_cm-1": 132, "symmetry": "T1u", "allowed_in": "infrared", "gruneisen_parameter": 1.5, "slope_cm-1_per_GPa": 2.5, "kinetic_energy_and_motion": "Ga 57%, Y 25%, Fe 18%"}, {"frequency_cm-1": 135, "symmetry": "T2u", "allowed_in": "neither Raman nor infrared", "gruneisen_parameter": 1.7, "slope_cm-1_per_GPa": 2.8, "kinetic_energy_and_motion": "Ga 100%"}, {"frequency_cm-1": 138, "symmetry": "A2u", "allowed_in": "neither Raman nor infrared", "gruneisen_parameter": 2.1, "slope_cm-1_per_GPa": 3.5, "kinetic_energy_and_motion": "Y 100%"}, {"frequency_cm-1": 149, "symmetry": "T1g", "allowed_in": "neither Raman nor infrared", "gruneisen_parameter": 1.7, "slope_cm-1_per_GPa": 3.0, "kinetic_energy_and_motion": "Ga 100%"}, {"frequency_cm-1": 160, "symmetry": "A1g", "allowed_in": "Raman", "gruneisen_parameter": 1.7, "slope_cm-1_per_GPa": 3.3, "kinetic_energy_and_motion": "Ga 100%"}, {"frequency_cm-1": 161, "symmetry": "T2g", "allowed_in": "Raman", "gruneisen_parameter": 1.9, "slope_cm-1_per_GPa": 3.7, "kinetic_energy_and_motion": "Ga 100%"}, {"frequency_cm-1": 167, "symmetry": "Eu", "allowed_in": "neither Raman nor infrared", "gruneisen_parameter": 1.9, "slope_cm-1_per_GPa": 3.9, "kinetic_energy_and_motion": "Y 100%"}, {"frequency_cm-1": 170, "symmetry": "Eg", "allowed_in": "Raman", "gruneisen_parameter": 2.04, "slope_cm-1_per_GPa": 4.2, "kinetic_energy_and_motion": "Ga 100%"}, {"frequency_cm-1": 185, "symmetry": "T1u", "allowed_in": "infrared", "gruneisen_parameter": 1.74, "slope_cm-1_per_GPa": 3.9, "kinetic_energy_and_motion": "Ga 59%, Y 41%"}, {"frequency_cm-1": 199, "symmetry": "T2u", "allowed_in": "neither Raman nor infrared", "gruneisen_parameter": 1.78, "slope_cm-1_per_GPa": 4.3, "kinetic_energy_and_motion": "Y 56%, Ga 44%"}, {"frequency_cm-1": 210, "symmetry": "T1u", "allowed_in": "infrared", "gruneisen_parameter": 1.69, "slope_cm-1_per_GPa": 4.3, "kinetic_energy_and_motion": "Y 53%, Ga 47%"}, {"frequency_cm-1": 235, "symmetry": "T1u", "allowed_in": "infrared", "gruneisen_parameter": 1.83, "slope_cm-1_per_GPa": 5.2, "kinetic_energy_and_motion": "Fe 67%, Ga 33%"}], "bulk_modulus_GPa": 82}, "ground_state": {"method": "r²SCAN", "program": "dft", "energy_above_hull_meV_per_atom": 21, "magnetic_order": "ferromagnetic"}, "notes_on_the_results": {"notes": ["If it's really a metal, free electrons largely hide the infrared lines.", "A separate calculation of its harmonic spectrum, by frozen waves, found no imaginary mode at its own wavevectors."]}, "run_times": {"this_property": ["r²SCAN relaxation in a fixed cell, 3 runs (17 atoms, 7×7×7 k-mesh, spin-polarised, 3 steps): 24 to 25 s each on 16 vCPUs (AMD EPYC), summing to 74 s.", "r²SCAN finite-difference Γ-point phonons with their ground state, 3 runs (17 atoms, 7×7×7 k-mesh, spin-polarised): 6.6 to 11 min each on 16 vCPUs, summing to 24 min.", "Together these used 6.9 vCPU-hours."]}}